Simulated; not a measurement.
{"formula": "Rb2PbNpS4", "space_group": "P2/m", "property": "Mössbauer parameters", "of": {"nucleus": "237Np"}, "method": {"name": "r²SCAN+rVV10", "program": "dft", "known_error": "In our tests its isomer shifts missed 6 measured ones by 6 mm/s on average, of a range of 92."}, "notes": ["The parameters are for atoms at rest. They are calculated with harder PAW data than usual. Velocities are for the γ ray of 59.54 keV. The coupling is eQVzz, for the ground level's tabulated quadrupole moment Q of +3886 mb (Stone, IAEA, INDC(NDS)-0833, 2021).", "The isomer shift is against NpAl₂, from the density at the nucleus by a straight line that is fitted to the measured shifts of 6 sites. So few sites, of which only one is in a metal, make the known error itself unsure. The one of Np(VI) was missed by 16 mm/s when it was left out of the fit. We haven't compared this nucleus's calculated couplings with measured ones.", "Spin–orbit coupling is left out, which can move the gradients at and beside Pb and Np. In our tests it moved some heavy elements' by next to nothing, and Bi's in Bi₂Se₃ by over half.", "The gradients are those of the magnetic state, whose order, uneven filling of the orbitals or slight distortion can give a site a gradient or an asymmetry that the structure's symmetry forbids.", "The remaining notes are on the crystal's structure and ground state.", "A partly filled 5f shell has several states in r²SCAN, and a calculation can end in one that is up to 0.1 eV per atom above the lowest, with another gap and another ranking of the magnetic orders.", "The ground state's moments on neptunium are the spins alone, without the orbital moments that spin–orbit coupling brings. The real moments on neptunium, and their order, may be quite different, or they may vanish.", "r²SCAN puts the filled 5f levels of neptunium too high and the empty ones too low, so the real gap may be much wider than r²SCAN's.", "r²SCAN+rVV10 can choose the wrong magnetic order, or give one to a crystal that really has none."], "values": {"sites": {"Np": {"isomer_shift_mm_per_s": -2, "quadrupole_coupling_mm_per_s": null}}}, "structure": {"cell": {"a": 7.336, "b": 4.165, "c": 7.888, "beta": 107.23}, "sites": [["Rb", "1a", 0, 0, 0], ["Rb", "1e", 0.5, 0.5, 0], ["Pb", "1f", 0, 0.5, 0.5], ["Np", "1g", 0.5, 0, 0.5], ["S", "2m", 0.2625, 0, 0.6989], ["S", "2n", 0.2879, 0.5, 0.3055]], "relaxed_in": "r²SCAN+rVV10", "starting_structure": "a calculated one from the Alexandria database"}, "ground_state": {"method": "r²SCAN+rVV10", "program": "dft", "energy_above_hull_meV_per_atom": 0, "magnetic_order": "antiferromagnetic"}, "notes_on_the_results": {"notes": ["At Np the calculation gives a quadrupole coupling eQVzz of +29.65 mm/s, from Vzz = +15.2 at 75° to its shortest bond (to S) and η = 0.35, with Vzz in 10²¹ V/m².", "No quadrupole coupling is given as a value, since the f shell may be partly filled, and this calculation can't be relied on for which of its orbitals are filled.", "No hyperfine field is given, since at Np it usually comes mostly from the 5f electrons' orbital moment, which needs spin–orbit coupling."]}, "run_times": {"this_property": ["r²SCAN+rVV10 single point with electric field gradients (16 atoms, 84 k-points, spin-polarised, 800 eV cutoff): 5.2 min on 16 vCPUs (Intel Xeon)."]}}